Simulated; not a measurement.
{"formula": "ErFe3(BO3)4", "space_group": "R32", "property": "phonon spectrum", "method": {"name": "harmonic phonons by finite displacements in r²SCAN+U", "program": "Our DFT code for the forces and phonopy 4.13 for the dynamical matrices, with our own scripts for the force constants, their interpolation and the sums", "known_error": "In our tests of r²SCAN, 11 of 136 crystals with a measured structure had an imaginary mode, and in 7 crystals whose lowest mode was at 20i to 73i cm⁻¹, VASP's lay within 9 cm⁻¹ of it. Those tests had phonopy's usual interpolation, and not this one, which hasn't been tested against measurement. It's least sure for the softest sound waves, which it can make too stiff or too soft, above all in layers, chains or molecules."}, "notes": ["The force constants are from frozen waves at 4 distinct wavevectors, on a superlattice that is at least 12 Å across.", "The LO–TO splitting is from Born charges and ε∞ found by perturbation theory in our DFT code with PBEsol+U, on the crystal as relaxed in PBEsol+U, with a U of 3.5 eV on Fe, so the longitudinal modes and the highest frequency are less sure than the rest.", "The optical frequencies at Γ are without the shift of the longitudinal modes.", "The zone's boundary is listed only where a wave doubles the cell.", "A negative frequency is an imaginary one.", "Wavevectors q are in the reciprocal axes of the conventional cell. After ≡ comes the shortest equivalent one.", "Our tests of these vibrations against measurement had no crystal with a partly filled 4f shell in the core.", "The remaining notes are on the crystal's structure and ground state.", "Er is calculated as trivalent, with its 4f electrons held in the core, so their moment and levels are left out. Its PAW file is pslibrary's, regenerated with an added f projector that was set by agreement with VASP.", "In our tests on oxides, the gap in r²SCAN with a U missed measured ones by 0.5 eV on average, and was about as often too wide as too narrow.", "r²SCAN+U can choose the wrong magnetic order, or give one to a crystal that really has none."], "caution": "Some of these results are doubtful; see the notes after them.", "structure": {"cell": {"a": 9.535, "c": 7.555}, "sites": [["Er", "3a", 0, 0, 0], ["Fe", "9d", 0.4525, 0, 0], ["B", "3b", 0, 0, 0.5], ["B", "9e", 0.5492, 0, 0.5], ["O", "9e", 0.1439, 0, 0.5], ["O", "9e", 0.4058, 0, 0.5], ["O", "18f", 0.0223, 0.8144, 0.1794]], "relaxed_in": "r²SCAN+U (U = 2.5 eV on Fe)", "starting_structure": "a measured one from the Crystallography Open Database"}, "values": {"has_imaginary_modes": true, "most_imaginary_frequency_cm-1": -30, "most_imaginary_at": "q = (0, 1/2, 1) ≡ (1/2, 1/2, 0)", "highest_frequency_cm-1": 1415, "optical_frequencies_at_gamma_cm-1": [51, 88, 88, 158, 159, 159, 180, 181, 198, 198, 206, 227, 227, 245, 268, 268, 272, 272, 273, 312, 312, 315, 340, 340, 372, 393, 393, 397, 397, 402, 445, 445, 475, 578, 578, 625, 632, 633, 633, 670, 670, 681, 730, 730, 733, 961, 966, 966, 990, 1234, 1234, 1254, 1254, 1267, 1268, 1290, 1290], "highest_longitudinal_frequency_at_gamma_cm-1": 1401, "frequencies_at_zone_boundary_cm-1": {"q = (0, 1/2, 1) ≡ (1/2, 1/2, 0)": [-30, 57, 92, 118, 134, 153, 171, 182, 182, 205, 211, 214, 231, 242, 246, 251, 255, 260, 272, 285, 295, 299, 305, 315, 332, 334, 342, 355, 366, 378, 382, 404, 406, 420, 438, 477, 590, 591, 605, 626, 636, 657, 664, 666, 685, 722, 738, 743, 969, 970, 973, 991, 1229, 1229, 1241, 1262, 1270, 1295, 1299, 1415], "q = (1/2, 0, 1/2)": [51, 68, 106, 119, 124, 129, 148, 159, 186, 192, 200, 213, 222, 227, 240, 243, 245, 250, 273, 273, 286, 288, 310, 312, 324, 335, 339, 371, 376, 389, 390, 398, 405, 443, 453, 468, 581, 594, 616, 624, 636, 644, 663, 673, 714, 718, 735, 745, 961, 969, 974, 989, 1235, 1246, 1252, 1258, 1264, 1280, 1308, 1352], "q = (0, 0, 3/2) ≡ (0, 1, 1/2)": [89, 99, 99, 122, 122, 158, 158, 175, 196, 207, 207, 232, 232, 232, 248, 248, 269, 269, 283, 283, 288, 295, 322, 331, 339, 339, 343, 357, 357, 363, 366, 392, 392, 460, 460, 474, 586, 586, 588, 633, 633, 650, 666, 666, 703, 703, 730, 746, 963, 977, 977, 995, 1226, 1226, 1226, 1251, 1251, 1326, 1366, 1366]}, "dispersion_cm-1": {"(ζ, 0, 0)": {"ζ = 0": [0, 0, 0, 51, 88, 95, 158, 159, 159, 180, 181, 198, 200, 206, 227, 229, 245, 268, 268, 272, 273, 289, 312, 315, 320, 340, 351, 372, 393, 396, 397, 402, 444, 445, 475, 476, 578, 578, 625, 632, 633, 633, 670, 674, 681, 730, 731, 733, 961, 966, 966, 990, 1234, 1253, 1254, 1267, 1268, 1275, 1290, 1401], "ζ = 3/4*": [-35, 82, 90, 107, 138, 153, 174, 176, 187, 201, 212, 221, 227, 238, 242, 251, 258, 261, 267, 287, 289, 292, 309, 320, 325, 333, 346, 356, 360, 372, 390, 401, 405, 422, 452, 482, 578, 592, 599, 627, 641, 653, 665, 671, 685, 724, 729, 752, 963, 972, 976, 991, 1224, 1233, 1241, 1256, 1263, 1303, 1316, 1402], "ζ = 1*": [-50, 93, 95, 107, 143, 168, 170, 179, 191, 198, 207, 221, 230, 236, 243, 251, 262, 265, 277, 282, 287, 303, 306, 323, 324, 326, 356, 357, 357, 367, 384, 398, 401, 415, 465, 480, 572, 592, 593, 628, 644, 654, 669, 670, 686, 725, 726, 757, 963, 974, 975, 992, 1221, 1233, 1237, 1257, 1259, 1309, 1323, 1397], "ζ = 3/2": [-30, 57, 92, 118, 134, 153, 171, 182, 182, 205, 211, 214, 231, 242, 246, 251, 255, 260, 272, 285, 295, 299, 305, 315, 332, 334, 342, 355, 366, 378, 382, 404, 406, 420, 438, 477, 590, 591, 605, 626, 636, 657, 664, 666, 685, 722, 738, 743, 969, 970, 973, 991, 1229, 1229, 1241, 1262, 1270, 1295, 1299, 1415]}, "(ζ, ζ, 0)": {"ζ = 0": [0, 0, 0, 51, 88, 95, 158, 159, 159, 180, 181, 198, 200, 206, 227, 229, 245, 268, 268, 272, 273, 289, 312, 315, 320, 340, 351, 372, 393, 396, 397, 402, 444, 445, 475, 476, 578, 578, 625, 632, 633, 633, 670, 674, 681, 730, 731, 733, 961, 966, 966, 990, 1234, 1253, 1254, 1267, 1268, 1275, 1290, 1401], "ζ = 1/3*": [15, 59, 80, 108, 122, 144, 177, 177, 186, 202, 202, 214, 214, 224, 239, 246, 260, 262, 273, 279, 289, 294, 302, 309, 329, 335, 350, 352, 375, 379, 387, 407, 417, 432, 437, 478, 587, 592, 610, 628, 634, 649, 667, 668, 684, 724, 736, 741, 963, 969, 976, 990, 1230, 1234, 1243, 1264, 1270, 1294, 1296, 1410], "ζ = 1/2": [-30, 57, 92, 118, 134, 153, 171, 182, 182, 205, 211, 214, 231, 242, 246, 251, 255, 260, 272, 285, 295, 299, 305, 315, 332, 334, 342, 355, 366, 378, 382, 404, 406, 420, 438, 477, 590, 591, 605, 626, 636, 657, 664, 666, 685, 722, 738, 743, 969, 970, 973, 991, 1229, 1229, 1241, 1262, 1270, 1295, 1299, 1415]}, "(0, 0, ζ)": {"ζ = 0": [0, 0, 0, 63, 88, 88, 159, 159, 162, 180, 183, 198, 198, 211, 227, 227, 252, 268, 268, 272, 272, 312, 312, 315, 315, 340, 340, 389, 393, 393, 397, 397, 445, 445, 450, 475, 578, 578, 626, 632, 633, 633, 670, 670, 720, 730, 730, 767, 961, 966, 966, 990, 1234, 1234, 1254, 1254, 1267, 1271, 1290, 1290], "ζ = 3/4*": [37, 86, 92, 101, 126, 160, 173, 184, 186, 196, 199, 215, 225, 240, 243, 243, 243, 257, 259, 281, 290, 297, 298, 308, 332, 335, 344, 359, 362, 370, 392, 404, 411, 428, 456, 481, 569, 591, 600, 629, 641, 652, 669, 673, 694, 724, 731, 766, 963, 971, 972, 990, 1223, 1232, 1247, 1262, 1264, 1284, 1309, 1379], "ζ = 1*": [-50, 93, 95, 107, 143, 168, 170, 179, 191, 198, 207, 221, 230, 236, 243, 251, 262, 265, 277, 282, 287, 303, 306, 323, 324, 326, 356, 357, 357, 367, 384, 398, 401, 415, 465, 480, 572, 592, 593, 628, 644, 654, 669, 670, 686, 725, 726, 757, 963, 974, 975, 992, 1221, 1233, 1237, 1257, 1259, 1309, 1323, 1397], "ζ = 3/2": [89, 99, 99, 122, 122, 158, 158, 175, 196, 207, 207, 232, 232, 232, 248, 248, 269, 269, 283, 283, 288, 295, 322, 331, 339, 339, 343, 357, 357, 363, 366, 392, 392, 460, 460, 474, 586, 586, 588, 633, 633, 650, 666, 666, 703, 703, 730, 746, 963, 977, 977, 995, 1226, 1226, 1226, 1251, 1251, 1326, 1366, 1366]}}, "density_of_states": {"bin_width_cm-1": 100, "percent_of_modes": [5, 12, 20, 16, 8, 4, 11, 6, 0, 7, 0, 0, 10, 3, 0], "percent_imaginary": 0.2}, "mean_frequency_cm-1": null, "zero_point_energy_meV_per_atom": null, "vibrational_entropy_J_per_K_mol_atoms": null, "isochoric_heat_capacity_J_per_K_mol_atoms": null}, "ground_state": {"method": "r²SCAN+U", "program": "our DFT code", "energy_above_hull_meV_per_atom": 23, "magnetic_order_without_4f_moments": "antiferromagnetic"}, "notes_on_the_results": {"notes": ["For the interpolation, each force constant, apart from the dipoles' part, which is summed by Ewald's method, is shared among its pair's periodic images, with weights that fall as the seventh power of their distance, and the shares are then adjusted to meet Born and Huang's conditions of rotational invariance and zero stress. That leaves the modes at the superlattice's own wavevectors as they were calculated.", "There are imaginary modes at 1 of the 4 wavevectors that were calculated. The lowest calculated mode is 30i cm⁻¹ at q = (0, 1/2, 1) ≡ (1/2, 1/2, 0). It has 80% of its kinetic energy on O and 14% on Fe. O moves furthest. So the crystal would distort at 0 K, unless zero-point motion prevents it. Heat can make such a structure stable, which harmonic phonons can't show. The interpolation between the waves goes down to 50i cm⁻¹, which may be its own error.", "The sums over the modes don't count as values, since they need every mode to be real. With every imaginary mode, which is 0.2% of all, taken as a real one of the same size, the sums over the zone give a mean frequency of 527 cm⁻¹, a zero-point energy of 98.1 meV per atom, and at 298 K an entropy of 15.1 and a heat capacity of 15.8 J/(K·mol of atoms). The lowest gap in the spectrum runs from 483 to 569 cm⁻¹.", "The forces are those of its calculated antiferromagnetic order at 0 K.", "The dispersion's lines are in the reciprocal axes of the conventional cell, and run from Γ up to the wave that doubles the primitive cell. A point with * is interpolated, which is least sure for the lowest branches, and can make a real mode imaginary, or an imaginary one real. At ζ = 0 the longitudinal modes have their shift for that direction. A mode with * that lies below the lowest calculated one may be the interpolation's own error. Here the interpolation may well make the lowest modes too soft."]}, "run_times": {"this_property": ["Our DFT code, r²SCAN+U single point, 102 runs (spin-polarised): from 22 s (40 atoms, 4×4×4 k-mesh) to 3.2 min (80 atoms, 32 k-points) on 16 vCPUs, summing to 99 min.", "Our DFT code, PBEsol+U single point (40 atoms, 3×3×3 k-mesh, spin-polarised): 35 s on 4 vCPUs (AMD EPYC).", "Our DFT code, PBEsol+U single point (40 atoms, 108 k-points, spin-polarised): 22 s on 16 vCPUs (AMD EPYC).", "Our DFT code, PBEsol+U relaxation (40 atoms, 3×3×3 k-mesh, spin-polarised, 5 steps): 43 s on 16 vCPUs (AMD EPYC).", "Our DFT code, PBEsol+U single point with band energies, 2 runs (40 atoms, 108 k-points, spin-polarised): 62 s (bands at 43 k-points) and 62 s (bands at 28 k-points) on 16 vCPUs (AMD EPYC).", "Our DFT code, PBEsol+U DFPT permittivity and Born charges with their ground state (40 atoms, 50 k-points, 72-point k-mesh for the field's response in a reduced basis, spin-polarised): 9.2 min on 16 vCPUs (AMD EPYC).", "phonopy, phonon spectrum and thermal properties from given force constants (20 atoms): 8 s on 4 vCPUs (Intel Xeon).", "phonopy, phonon spectrum and thermal properties from given force constants (20 atoms): 30 s on 1 vCPU (Intel Xeon).", "phonopy, phonon density of states from given force constants (20 atoms): 9 s on 1 vCPU (Intel Xeon).", "phonopy, phonon dispersion from given force constants (20 atoms): 1 s on 1 vCPU (Intel Xeon).", "Together these used 30 vCPU-hours."]}}